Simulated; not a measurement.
{"material": "amorphous Hf₅₆Zr₂₀La₁₉Y₅ oxide", "family": "amorphous high-κ oxides", "design": {"base": "Hf", "second": "Y", "second_percent": 5, "third": "Zr", "third_percent": 20, "fourth": "La", "fourth_percent": 19, "nitrogen": 0}, "nominal_atomic_percent": {"Hf": 19.44, "La": 6.6, "O": 65.28, "Y": 1.74, "Zr": 6.94}, "method": "One cell of this glass, which learned potentials quenched from the melt and DFT then relaxed. One cell's values scatter about the glass's. Springs kept the hot anions from pairing. So fast a quench leaves more disorder than a real glass has, and the composition may really crystallise or unmix. VASP then calculated the cells in r²SCAN+rVV10 at one k-point, without spin. A cell counts as relaxed if no force is over 0.15 eV/Å. A learned potential proposes how the ions follow a strain or a field, and directions in which it slides are pinned. That can leave one cell's modulus a fifth too high. The moduli are Voigt's averages, an upper bound. Neighbours are counted within 1.32 times the cation's usual distance to its three nearest anions, and their means are over the cations. The mean bond length averages each kind of bond's median. The formation energy is from the elements' crystals and molecules, whose runs had their own cutoff and k-meshes, with no correction. The electrons' responses are plain r²SCAN's. The spectrum is of independent electrons on a finer mesh, with the empty bands raised by HSE06's shift. Tauc's line is fitted where α is 30,000 to 200,000 per cm, and no gap is given where it ends well below the cells' lowest transitions. The index is at 633 nm, from ε∞ in a finite field, with that spectrum's dispersion.", "check_against_measurements": {"summary": "Against measurements on dense films and bulk glasses of oxides and oxynitrides, this method's mean error, and its root-mean-square error in a change, were: density 1% low and 5% (45 cases); Young's modulus 18% low and 21% (29 cases); index 1% high and 3% (34 cases); dielectric constant κ 3% low and 37% (76 cases); Tauc gap 13% low and 23% (31 cases, and 1 with no value). Over amorphous materials of all sorts, they were 1% high and 2% for 50 bond lengths, and 1% high and 13% for 53 coordination numbers. No formation energy or thermal conductivity was compared.", "properties": {"density": {"bar": "met", "least_change_taken_as_resolved": "12%"}, "Young's modulus": {"bar": "missed, with an error in a change of 21% (23% among films), against a bar of 11% and 64% for predicting no change", "least_change_taken_as_resolved": "26%"}, "refractive index": {"bar": "missed, with an error in a change of 4.1% among films, against a bar of 3.5% and 19% for predicting no change", "least_change_taken_as_resolved": "7%"}, "dielectric constant κ": {"bar": "missed, with an error in a change of 37% (45% among films), against a bar of 15% and 90% for predicting no change", "least_change_taken_as_resolved": "57%"}, "Tauc gap": {"bar": "missed, with an error in a change of 23%, against a bar of 9% and 39% for predicting no change", "least_change_taken_as_resolved": "26%"}, "mean bond length": {"bar": "missed, with an error in a change of 2.7% among films, against a bar of 2% and 22% for predicting no change", "least_change_taken_as_resolved": "4%"}, "mean coordination number": {"bar": "missed, with an error in a change of 13% (15% among films), against a bar of 10% and 69% for predicting no change", "least_change_taken_as_resolved": "17%"}}}, "atoms_in_the_cell": {"Hf": 19, "La": 6, "O": 64, "Y": 2, "Zr": 7}, "density_g_per_cm3": 7.849, "youngs_modulus_gpa": 121.923, "mean_coordination": 6.559, "mean_bond_length_angstrom": 2.222, "formation_energy_ev_per_atom": -3.735, "bulk_modulus_gpa": 119.408, "shear_modulus_gpa": 45.842, "failures": [], "structure_from_the_learned_potential": {"cubic_cell_side_angstrom": 10.923, "positions_angstrom": {"Hf": [[4.841, 4.7, 5.048], [8.616, 1.709, 1.376], [5.135, 3.213, 0.754], [6.499, 6.707, 7.856], [3.796, 1.172, 7.349], [2.612, 4.901, 2.436], [4.376, 4.057, 8.562], [0.132, 6.632, 10.853], [7.67, 6.578, 4.959], [8.28, 5.266, 0.242], [9.599, 4.669, 3.198], [1.482, 3.822, 9.772], [1.42, 1.247, 1.302], [9.528, 4.968, 8.222], [5.001, 10.385, 0.788], [7.258, 10.431, 3.358], [2.151, 8.955, 1.949], [7.363, 9.945, 6.873], [6.883, 1.794, 9.333]], "La": [[1.036, 3.457, 5.783], [4.637, 8.671, 4.833], [10.73, 10.744, 4.3], [8.57, 9.6, 10.063], [7.779, 2.357, 5.716], [3.961, 1.687, 3.657]], "O": [[8.839, 6.347, 6.772], [3.074, 10.65, 8.571], [0.33, 8.5, 2.746], [8.714, 1.105, 10.271], [4.712, 7.699, 7.158], [5.959, 3.542, 9.732], [9.519, 6.628, 3.981], [3.875, 5.035, 6.79], [6.925, 8.11, 6.04], [2.784, 2.745, 8.27], [0.657, 4.873, 3.409], [9.947, 8.33, 0.366], [1.668, 5.296, 0.469], [6.557, 4.714, 1.001], [5.374, 2.354, 7.699], [6.75, 2.02, 0.543], [10.609, 8.718, 5.315], [10.438, 6.86, 8.97], [0.785, 6.097, 6.449], [8.975, 3.638, 1.506], [7.488, 5.211, 3.429], [2.803, 1.483, 5.707], [1.21, 8.543, 7.691], [10.625, 1.458, 6.255], [4.111, 9.26, 2.301], [10.509, 1.238, 1.991], [4.283, 6.149, 1.265], [8.493, 3.219, 8.149], [7.297, 8.1, 3.402], [9.138, 9.962, 2.696], [4.583, 3.984, 2.589], [10.211, 4.711, 10.195], [0.256, 3.677, 8.057], [2.409, 6.955, 2.749], [2.424, 5.532, 8.904], [2.135, 2.849, 2.186], [7.855, 5.768, 9.237], [7.838, 0.769, 7.786], [5.263, 10.468, 6.957], [4.283, 1.336, 1.263], [6.88, 10.251, 1.329], [0.879, 2.062, 10.411], [9.846, 6.039, 1.466], [7.786, 1.461, 3.179], [5.434, 10.787, 4.067], [3.118, 8.025, 8.946], [1.75, 7.917, 0.087], [5.349, 6.478, 4.146], [5.678, 0.133, 9.732], [2.655, 7.828, 5.417], [10.81, 10.47, 9.328], [6.743, 8.619, 8.642], [5.078, 6.009, 9.175], [6.521, 5.361, 6.281], [3.548, 3.816, 10.501], [9.522, 3.71, 4.928], [9.04, 9.25, 7.73], [5.61, 2.897, 4.974], [4.691, 8.674, 10.663], [2.199, 10.416, 0.409], [1.852, 10.84, 2.954], [8.123, 10.734, 5.226], [2.93, 4.396, 4.445], [7.586, 7.062, 1.001]], "Y": [[0.889, 6.999, 4.331], [10.17, 1.527, 8.422]], "Zr": [[3.484, 6.607, 10.429], [6.088, 6.296, 2.197], [4.758, 9.259, 8.669], [9.215, 8.005, 2.31], [1.593, 9.571, 9.478], [2.624, 6.927, 7.225], [10.36, 7.897, 7.091]]}}, "structure_relaxed_by_dft": {"cubic_cell_side_angstrom": 10.866, "positions_angstrom": {"Hf": [[4.834, 4.681, 4.985], [8.608, 1.648, 1.394], [5.124, 3.228, 0.769], [6.503, 6.662, 7.797], [3.774, 1.157, 7.312], [2.6, 4.875, 2.422], [4.361, 4.028, 8.512], [0.142, 6.567, 10.792], [7.636, 6.55, 4.924], [8.223, 5.232, 0.232], [9.531, 4.64, 3.166], [1.46, 3.779, 9.719], [1.488, 1.24, 1.301], [9.492, 4.924, 8.162], [4.88, 10.333, 0.746], [7.207, 10.362, 3.308], [2.162, 8.876, 1.956], [7.339, 9.889, 6.844], [6.863, 1.811, 9.294]], "La": [[1.023, 3.45, 5.733], [4.609, 8.651, 4.831], [10.665, 10.722, 4.257], [8.452, 9.52, 10.098], [7.744, 2.317, 5.669], [3.935, 1.683, 3.657]], "O": [[8.746, 6.339, 6.763], [3.045, 10.586, 8.513], [0.314, 8.507, 2.763], [8.672, 1.051, 10.238], [4.689, 7.632, 7.112], [5.947, 3.554, 9.701], [9.474, 6.6, 3.956], [3.863, 5.004, 6.746], [6.88, 8.065, 6.007], [2.768, 2.715, 8.238], [0.642, 4.832, 3.386], [9.96, 8.283, 0.343], [1.66, 5.247, 0.478], [6.483, 4.773, 0.991], [5.361, 2.327, 7.687], [6.744, 2.045, 0.562], [10.508, 8.686, 5.293], [10.409, 6.77, 8.905], [0.748, 6.032, 6.423], [8.907, 3.603, 1.49], [7.444, 5.232, 3.351], [2.748, 1.462, 5.681], [1.194, 8.508, 7.652], [10.489, 1.437, 6.153], [4.128, 9.136, 2.304], [10.528, 1.316, 2.039], [4.232, 6.114, 1.301], [8.422, 3.185, 8.191], [7.288, 8.122, 3.377], [9.056, 10.005, 2.447], [4.574, 3.963, 2.627], [10.168, 4.651, 10.141], [0.24, 3.601, 8.007], [2.356, 6.924, 2.738], [2.403, 5.476, 8.851], [2.148, 2.851, 2.184], [7.825, 5.741, 9.182], [7.798, 0.774, 7.731], [5.232, 10.401, 6.895], [4.217, 1.355, 1.243], [6.756, 10.232, 1.301], [0.917, 2.005, 10.362], [9.79, 6.007, 1.464], [7.781, 1.464, 3.208], [5.403, 10.75, 4.038], [3.087, 7.966, 8.893], [1.758, 7.86, 0.106], [5.356, 6.483, 4.124], [5.627, 0.122, 9.681], [2.615, 7.799, 5.397], [10.753, 10.413, 9.307], [6.707, 8.563, 8.6], [5.059, 5.97, 9.11], [6.494, 5.301, 6.22], [3.546, 3.829, 10.457], [9.43, 3.784, 4.958], [8.986, 9.209, 7.749], [5.56, 2.861, 4.977], [4.677, 8.564, 10.601], [2.328, 10.341, 0.408], [1.891, 10.779, 2.942], [8.101, 10.603, 5.166], [2.899, 4.406, 4.444], [7.58, 7.093, 0.946]], "Y": [[0.863, 6.95, 4.331], [10.096, 1.469, 8.357]], "Zr": [[3.489, 6.551, 10.374], [6.054, 6.38, 2.159], [4.722, 9.186, 8.61], [9.208, 7.993, 2.288], [1.579, 9.505, 9.446], [2.62, 6.855, 7.186], [10.289, 7.872, 7.074]]}}, "run_times": ["melt and quench on the learned potential PET-MAD-S 1.6 (with VASP's single points, to correct its pressure), 6 runs (98 to 101 atoms): 4,536 to 7,213 s each on 4 vCPUs (AMD EPYC, Intel Xeon).", "r²SCAN+rVV10 relaxation in VASP, 6 runs (98 to 101 atoms): 304 to 1,613 s each on 16 vCPUs (AMD EPYC, Intel Xeon).", "r²SCAN response to a field in VASP, 4 runs (98 to 101 atoms): 1,462 to 2,924 s each on 16 vCPUs (AMD EPYC, Intel Xeon).", "r²SCAN+rVV10 force constants in VASP, 4 runs (98 to 101 atoms): 642 to 1,042 s each on 16 vCPUs (AMD EPYC, Intel Xeon).", "r²SCAN+rVV10 elastic constants in VASP, 6 runs (98 to 101 atoms): 1,309 to 3,259 s each on 16 vCPUs (AMD EPYC, Intel Xeon).", "HSE06 levels in VASP, 4 runs (98 to 101 atoms): 225 to 571 s each on 16 vCPUs (AMD EPYC, Intel Xeon).", "r²SCAN optical spectrum in VASP, 4 runs (98 to 101 atoms): 940 to 1,260 s each on 16 vCPUs (AMD EPYC)."]}